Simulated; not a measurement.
{"formula": "KGd(CO3)2", "space_group": "C2/c", "property": "Mössbauer parameters", "of": {"nucleus": "155Gd"}, "method": {"name": "r²SCAN", "program": "dft", "known_error": "In our tests its isomer shifts missed 17 measured ones by 0.02 mm/s on average, of a range of 0.7."}, "notes": ["The parameters are for atoms at rest. Velocities are for the γ ray of 86.5 keV. The coupling is eQVzz, for the ground level's tabulated quadrupole moment Q of +1270 mb (Stone, IAEA, INDC(NDS)-0833, 2021).", "The isomer shift is against a source in SmPd₃, from the density at the nucleus by a straight line that is fitted to the measured shifts of 17 sites. Thirteen of those sites are in closely related silicides, and none is in an oxide. In our tests on three metals, Vzz was 0.4 to 1.6 times the measured one.", "Spin–orbit coupling is left out, which can move the gradients at and beside Gd. In our tests it moved some heavy elements' by next to nothing, and Bi's in Bi₂Se₃ by over half.", "The gradients are those of the magnetic state, whose order, uneven filling of the orbitals or slight distortion can give a site a gradient or an asymmetry that the structure's symmetry forbids.", "Where the asymmetry is near 1, the signs and Vzz's axis say little.", "The remaining notes are on the crystal's structure and ground state.", "The gap in r²SCAN is typically 20 to 30% too narrow, by our tests.", "r²SCAN can choose the wrong magnetic order, or give one to a crystal that really has none."], "caution": "The crystal's structure or ground state is in some doubt; see the notes after the results.", "structure": {"cell": {"a": 8.458, "b": 9.683, "c": 6.962, "beta": 110.51}, "sites": [["K", "4e", 0, 0.1261, 0.25], ["Gd", "4e", 0, 0.5967, 0.25], ["C", "8f", 0.233, 0.3777, 0.2598], ["O", "8f", 0.0879, 0.3834, 0.1094], ["O", "8f", 0.173, 0.2277, 0.7151], ["O", "8f", 0.229, 0.0192, 0.6171]], "relaxed_in": "r²SCAN", "starting_structure": "a calculated one from the Materials Project"}, "values": {"sites": {"Gd": {"isomer_shift_mm_per_s": 0.61, "quadrupole_coupling_mm_per_s": 3.1, "Vzz_1e21_V_per_m2": 7.05, "asymmetry": 1.0}}}, "ground_state": {"method": "r²SCAN", "program": "dft", "energy_above_hull_meV_per_atom": 0, "magnetic_order": "antiferromagnetic", "kind_of_order_is_decided_in_this_method": false}, "notes_on_the_results": {"notes": ["At Gd the asymmetry is so near 1 that the quadrupole coupling and Vzz have no sign.", "No hyperfine field is given, since in our tests at Eu and Gd its contact part was 3 to 8 times the whole measured field.", "The remaining notes are on the crystal's structure and ground state.", "The magnetic order is undecided, since the lowest states are too close to rank with confidence."]}, "run_times": {"this_property": ["r²SCAN single point with electric field gradients (20 atoms, 160 k-points, spin-polarised): 52 s on 16 vCPUs (AMD EPYC)."]}}